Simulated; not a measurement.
{"formula": "CsBiGeO4", "space_group": "P2_1/m", "property": "refractive index and optical absorption", "method": {"name": "r²SCAN by independent particles, moved to HSE06's gap, without excitons, local fields, phonons or spin–orbit coupling", "program": "dft", "known_error": "In our tests on 54 crystals with direct gaps over 1.2 eV, it missed the refractive index measured below the gap by 3% on average, while Abbe numbers were about a quarter too high, and absorption near the edge was often only half the measured."}, "notes": ["If p, d or f levels of Bi form a band edge, spin–orbit coupling mixes them, which can brighten a weak or forbidden transition, though not one that parity forbids, and can shrink the spread between polarisations.", "The onsets share the error of HSE06's gap. In our tests on 56 compounds of Tl, Pb or Bi, HSE06 without spin–orbit coupling missed the measured gap by 0.5 eV on average, and was usually too wide.", "Coordinates of k are in the reciprocal axes of the conventional cell.", "The remaining notes are on the crystal's structure and ground state.", "With spin–orbit coupling a gap in r²SCAN is usually too narrow, so it needn't be nearer the real one than the gap without."], "caution": "Some of these results are doubtful; see the notes after them.", "values": {"refractive_index_at_long_wavelengths": 1.83, "electronic_permittivity": 3.36, "refractive_index_at_589_nm": 1.87, "refractive_index_at_589_nm_by_polarisation": {"at 5° from c": 1.85, "along b": 1.86, "nearly perpendicular to the bc plane": 1.91}, "birefringence_at_long_wavelengths": 0.052, "birefringence_at_589_nm": 0.06, "abbe_number": 29, "onset_of_direct_absorption_at_1_per_μm_eV": 4.75, "onset_above_band_gap_eV": 0.04, "onset_of_direct_absorption_at_10_per_μm_eV": 5.07, "direct_absorption_at_589_nm_per_μm": 0, "efficiency_of_an_ideal_solar_cell_0.5_μm_thick_by_direct_absorption_percent": 0.0}, "structure": {"cell": {"a": 6.384, "b": 5.88, "c": 7.933, "beta": 108.67}, "sites": [["Cs", "2e", 0.2112, 0.25, 0.4586], ["Bi", "2e", 0.2704, 0.25, 0.9737], ["Ge", "2e", 0.7661, 0.25, 0.8402], ["O", "2e", 0.9071, 0.25, 0.6877], ["O", "2e", 0.9754, 0.25, 0.0529], ["O", "4f", 0.4085, 0.5118, 0.1698]], "relaxed_in": "r²SCAN", "starting_structure": "a calculated one from the Alexandria database"}, "ground_state": {"method": "r²SCAN", "program": "dft", "energy_above_hull_meV_per_atom": 24, "magnetic_order": "none"}, "notes_on_the_results": {"notes": ["Every transition is moved up by 0.79 eV, which makes the least direct gap 4.75 eV, as in HSE06. The band gap in HSE06 is 4.71 eV, and without phonons nothing is absorbed between the two.", "The transition across r²SCAN's least direct gap, at a point near k = (0.5, 0.33, −0.5), is weak: its Kane energy 2|p|²/m is 0.60 eV, as a mean over polarisations. The first transition at that point whose mean Kane energy is 1 eV or more lies 1.32 eV higher.", "Some polarisation reaches 1 per μm at 4.75 eV, and at 5.01 eV all of them do, a spread of 0.27 eV. The first polarisation lies along a and the last perpendicular to the ab plane, 90° apart.", "Up to 12 eV, the mean ε₂, smoothed by 0.1 eV, has peaks of 3.3 at 5.8 eV, 4.2 at 6.7 eV and 3.3 at 8.0 eV.", "Spin–orbit coupling, which is left out, narrows the least direct gap by 0.41 eV, and may move the onsets by as much.", "The remaining notes are on the crystal's structure and ground state.", "Without spin–orbit coupling, a wide gap in r²SCAN of an oxide of Bi is typically within about 10% of the measured edge of absorption."]}, "run_times": {"this_property": ["HSE06 single point with band energies (14 atoms, 24 k-points, bands at 7 k-points): 13 s on 16 vCPUs (Intel Xeon).", "r²SCAN single point with independent-particle optics (14 atoms, 60 k-points, 30-point k-mesh for the optics, 117 bands, k·p interpolation between the k-points): 44 s on 4 vCPUs (Intel Xeon).", "r²SCAN single point with independent-particle optics (14 atoms, 60 k-points, 1 k-point for the optics, 29 empty bands): 23 s on 4 vCPUs (Intel Xeon).", "Together these used 7.9 vCPU-minutes."]}}